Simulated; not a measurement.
{"series": "A metal's adatom takes a ligand from the terrace and desorbs (the metal and its face: Ti on Ti(0001); the element that it takes: F; the atoms of that element that it already has: 3; its other ligands, which are O atoms: 0)", "what_changes": "the atoms of that element on the cell's terrace", "about": "These values are gathered from the members' own records, and the series may have further members that aren't given here. A pair of members is compared in the methods that have both. The methods disagree on it if two put it in opposite orders, each by more than any stated margin, and it's otherwise too close to tell if one is within that margin. Signs are counted likewise. A percentage is null where the mean size is within the margin. Agreement between methods doesn't show that they're right.", "quantities": [{"quantity": "the barrier to the ligand's uptake, from the lowest earlier minimum, in eV", "methods_and_checks": ["Plane-wave PAW DFT on slabs in the DFT code, with no zero-point terms. A learned potential proposed the structures, r²SCAN+rVV10 converged them, and any other method is a single point on those. This sort of step hasn't been checked against measurements. In a related check of 14 measured bonds of H, O, Cl and I atoms to metals, r²SCAN+rVV10 overbound by a mean 12% (28% in the four with a halogen), where RPBE erred by 5%. The methods' agreement is therefore also counted without them. Each member's path starts from just one arrangement. So a difference of several tenths of an eV, or as much as a barrier itself, may only reflect the side from which the ligand comes, or a missed path."], "members": [{"member": "1", "note": "Its own record lists a doubt. The barrier counts from before a move of 1.9 Å to the path's start, whose own saddle wasn't located. ", "r²SCAN+rVV10": 0.59, "rev-vdW-DF2": 0.64, "RPBE": 0.56}, {"member": "4", "note": "Its own record lists a doubt. The barrier counts from before a move of 2.0 Å to the path's start, whose own saddle wasn't located. ", "r²SCAN+rVV10": 0.65, "rev-vdW-DF2": 0.63, "RPBE": 0.79}, {"member": "9", "note": "Its own record lists a doubt. The barrier counts from before a move of 1.4 Å to the path's start, whose own saddle wasn't located.", "r²SCAN+rVV10": 0.87, "rev-vdW-DF2": 0.84, "RPBE": 0.9}], "agreement": {"margin": 0.03, "rev-vdW-DF2 against r²SCAN+rVV10": {"on_each_member's_sign": {"agree": 3, "disagree": 0}, "on_each_pair's_order": {"agree": 2, "disagree": 0, "too_close_to_tell": 1}, "mean_difference": 0.0, "mean_absolute_difference_as_percent_of_the_mean_size": 4.7, "mean_absolute_difference_in_changes_between_members_as_percent_of_their_mean_size": 28.6}, "RPBE against r²SCAN+rVV10": {"on_each_member's_sign": {"agree": 3, "disagree": 0}, "on_each_pair's_order": {"agree": 3, "disagree": 0}, "mean_difference": 0.0467, "mean_absolute_difference_as_percent_of_the_mean_size": 9.5, "mean_absolute_difference_in_changes_between_members_as_percent_of_their_mean_size": 60.7}}}, {"quantity": "the reaction energy of the ligand's uptake, to the lowest adsorbed product found, in eV", "methods_and_checks": ["Plane-wave PAW DFT on slabs in the DFT code, with no zero-point terms. A learned potential proposed the structures, r²SCAN+rVV10 converged them, and any other method is a single point on those. This sort of step hasn't been checked against measurements. In a related check of 14 measured bonds of H, O, Cl and I atoms to metals, r²SCAN+rVV10 overbound by a mean 12% (28% in the four with a halogen), where RPBE erred by 5%. The methods' agreement is therefore also counted without them."], "members": [{"member": "1", "note": "Its own record lists a doubt.", "r²SCAN+rVV10": 0.33, "rev-vdW-DF2": 0.17, "RPBE": -0.01}, {"member": "4", "note": "Its own record lists a doubt.", "r²SCAN+rVV10": 0.35, "rev-vdW-DF2": 0.4, "RPBE": 0.59}, {"member": "9", "note": "Its own record lists a doubt.", "r²SCAN+rVV10": 0.47, "rev-vdW-DF2": 0.41, "RPBE": 0.38}], "agreement": {"margin": 0.03, "rev-vdW-DF2 against r²SCAN+rVV10": {"on_each_member's_sign": {"agree": 3, "disagree": 0}, "on_each_pair's_order": {"agree": 1, "disagree": 0, "too_close_to_tell": 2}, "mean_difference": -0.0567, "mean_absolute_difference_as_percent_of_the_mean_size": 23.5, "mean_absolute_difference_in_changes_between_members_as_percent_of_their_mean_size": 150.0}, "RPBE against r²SCAN+rVV10": {"on_each_member's_sign": {"agree": 2, "disagree": 0, "too_close_to_tell": 1}, "on_each_pair's_order": {"agree": 1, "disagree": 1, "too_close_to_tell": 1}, "mean_difference": -0.0633, "mean_absolute_difference_as_percent_of_the_mean_size": 58.3, "mean_absolute_difference_in_changes_between_members_as_percent_of_their_mean_size": 414.3}}}, {"quantity": "the desorption energy of the lowest adsorbed product found, in eV", "methods_and_checks": ["Plane-wave PAW DFT on slabs in the DFT code, with no zero-point terms. A learned potential proposed the structures, r²SCAN+rVV10 converged them, and any other method is a single point on those. This sort of step hasn't been checked against measurements. In a related check of 14 measured bonds of H, O, Cl and I atoms to metals, r²SCAN+rVV10 overbound by a mean 12% (28% in the four with a halogen), where RPBE erred by 5%. The methods' agreement is therefore also counted without them."], "members": [{"member": "1", "note": "Its own record lists a doubt.", "r²SCAN+rVV10": 3.81, "rev-vdW-DF2": 3.91, "RPBE": 2.32}, {"member": "4", "note": "Its own record lists a doubt.", "r²SCAN+rVV10": 3.99, "rev-vdW-DF2": 3.96, "RPBE": 2.44}, {"member": "9", "note": "Its own record lists a doubt.", "r²SCAN+rVV10": 3.98, "rev-vdW-DF2": 3.45, "RPBE": 1.84}], "agreement": {"margin": 0.03, "rev-vdW-DF2 against r²SCAN+rVV10": {"on_each_member's_sign": {"agree": 3, "disagree": 0}, "on_each_pair's_order": {"agree": 1, "disagree": 1, "too_close_to_tell": 1}, "mean_difference": -0.153, "mean_absolute_difference_as_percent_of_the_mean_size": 5.6, "mean_absolute_difference_in_changes_between_members_as_percent_of_their_mean_size": 350.0}, "RPBE against r²SCAN+rVV10": {"on_each_member's_sign": {"agree": 3, "disagree": 0}, "on_each_pair's_order": {"agree": 1, "disagree": 1, "too_close_to_tell": 1}, "mean_difference": -1.73, "mean_absolute_difference_as_percent_of_the_mean_size": 44.0, "mean_absolute_difference_in_changes_between_members_as_percent_of_their_mean_size": 361.1}}}, {"quantity": "the reaction energy, to the product in the gas, in eV", "methods_and_checks": ["Plane-wave PAW DFT on slabs in the DFT code, with no zero-point terms. A learned potential proposed the structures, r²SCAN+rVV10 converged them, and any other method is a single point on those. This sort of step hasn't been checked against measurements. In a related check of 14 measured bonds of H, O, Cl and I atoms to metals, r²SCAN+rVV10 overbound by a mean 12% (28% in the four with a halogen), where RPBE erred by 5%. The methods' agreement is therefore also counted without them."], "members": [{"member": "1", "note": "Its own record lists a doubt.", "r²SCAN+rVV10": 4.14, "rev-vdW-DF2": 4.09, "RPBE": 2.31}, {"member": "4", "note": "Its own record lists a doubt.", "r²SCAN+rVV10": 4.34, "rev-vdW-DF2": 4.36, "RPBE": 3.03}, {"member": "9", "note": "Its own record lists a doubt.", "r²SCAN+rVV10": 4.45, "rev-vdW-DF2": 3.86, "RPBE": 2.22}], "agreement": {"margin": 0.03, "rev-vdW-DF2 against r²SCAN+rVV10": {"on_each_member's_sign": {"agree": 3, "disagree": 0}, "on_each_pair's_order": {"agree": 1, "disagree": 2}, "mean_difference": -0.207, "mean_absolute_difference_as_percent_of_the_mean_size": 5.1, "mean_absolute_difference_in_changes_between_members_as_percent_of_their_mean_size": 196.8}, "RPBE against r²SCAN+rVV10": {"on_each_member's_sign": {"agree": 3, "disagree": 0}, "on_each_pair's_order": {"agree": 1, "disagree": 2}, "mean_difference": -1.79, "mean_absolute_difference_as_percent_of_the_mean_size": 41.5, "mean_absolute_difference_in_changes_between_members_as_percent_of_their_mean_size": 296.8}}}]}